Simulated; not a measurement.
{"formula": "CsCaBiCl6", "space_group": "P312", "property": "refractive index and optical absorption", "method": {"name": "r²SCAN+rVV10 by independent particles, moved to HSE06's gap, without excitons, local fields, phonons or spin–orbit coupling", "program": "dft", "known_error": "In our tests on 54 crystals with direct gaps over 1.2 eV, it missed the refractive index measured below the gap by 3% on average, while Abbe numbers were about a quarter too high, and absorption near the edge was often only half the measured."}, "notes": ["If p, d or f levels of Bi form a band edge, spin–orbit coupling mixes them, which can shrink the spread between polarisations.", "The onsets share the error of HSE06's gap. In our tests on 56 compounds of Tl, Pb or Bi, HSE06 without spin–orbit coupling missed the measured gap by 0.5 eV on average, and was usually too wide.", "Coordinates of k are in the reciprocal axes of the conventional cell.", "The remaining notes are on the crystal's structure and ground state.", "Without spin–orbit coupling, the gap in r²SCAN+rVV10 of a compound of Pb, Bi or Po can be far wider than the real one, as it is in PbTe and Bi₂Te₃.", "With spin–orbit coupling a gap in r²SCAN+rVV10 is usually too narrow, so it needn't be nearer the real one than the gap without."], "caution": "Some of these results are doubtful; see the notes after them.", "structure": {"cell": {"a": 7.129, "c": 7.372}, "sites": [["Cs", "1a", 0, 0, 0], ["Ca", "1d", "1/3", "2/3", 0.5], ["Bi", "1f", "2/3", "1/3", 0.5], ["Cl", "6l", 0.3794, 0.0011, 0.7122]], "relaxed_in": "r²SCAN+rVV10", "starting_structure": "a calculated one from the Alexandria database"}, "values": {"refractive_index_at_long_wavelengths": 1.74, "electronic_permittivity": 3.02, "refractive_index_at_589_nm": 1.78, "refractive_index_at_589_nm_by_polarisation": {"across c": 1.78, "along c": 1.77}, "birefringence_at_long_wavelengths": 0.012, "birefringence_at_589_nm": 0.014, "abbe_number": 25, "onset_of_direct_absorption_at_1_per_μm_eV": 5.12, "onset_above_band_gap_eV": 0.02, "onset_of_direct_absorption_at_10_per_μm_eV": 5.21, "direct_absorption_at_589_nm_per_μm": 0, "efficiency_of_an_ideal_solar_cell_0.5_μm_thick_by_direct_absorption_percent": 0.0}, "ground_state": {"method": "r²SCAN+rVV10", "program": "dft", "energy_above_hull_meV_per_atom": 38, "magnetic_order": "none"}, "notes_on_the_results": {"notes": ["Every transition is moved up by 0.57 eV, which makes the least direct gap 5.12 eV, as in HSE06. The band gap in HSE06 is 5.09 eV, and without phonons nothing is absorbed between the two.", "The transition across r²SCAN+rVV10's least direct gap, at a point near k = (0.33, 0.33, 0.25), is allowed: its Kane energy 2|p|²/m is 1.72 eV, as a mean over polarisations (2.6 across c and 0.00 along c).", "Some polarisation reaches 1 per μm at 5.12 eV, and at 5.27 eV all of them do, a spread of 0.16 eV. By axis, it is first reached at 5.12 eV across c and 5.27 eV along c.", "Up to 12 eV, the mean ε₂, smoothed by 0.1 eV, has peaks of 6.7 at 5.5 eV, 6.0 at 7.0 eV, 3.0 at 8.3 eV and 2.4 at 11.4 eV.", "Spin–orbit coupling, which is left out, narrows the least direct gap by 1.22 eV, and may move the onsets by as much."]}, "run_times": {"this_property": ["HSE06 single point with band energies (9 atoms, 3×3×3 k-mesh, bands at 5 k-points): 29 s on 16 vCPUs (Intel Xeon).", "r²SCAN+rVV10 single point with independent-particle optics (9 atoms, 4×4×4 k-mesh, 99 bands, k·p interpolation between the k-points): 42 s on 4 vCPUs (Intel Xeon).", "r²SCAN+rVV10 single point with independent-particle optics (9 atoms, 4×4×4 k-mesh, 1 k-point for the optics, 35 empty bands): 29 s on 4 vCPUs (Intel Xeon).", "Together these used 12 vCPU-minutes."]}}